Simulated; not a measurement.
{"formula": "Cu2FeGeSe4", "space_group": "I-42m", "property": "phonon spectrum", "method": {"name": "harmonic phonons by finite displacements in r²SCAN", "program": "The DFT code for the forces and phonopy 4.13 for the interpolation, with our own scripts for the force constants and sums", "known_error": "In our tests of r²SCAN on magnetic insulators, mostly with a U, the highest optical frequency at Γ, without any longitudinal shift, was typically 1% from the measured one and at worst 35% (17 crystals), and the entropy, which lacks the spins' part, up to 22% too low (4)."}, "notes": ["The force constants are from frozen waves at 6 distinct wavevectors, on a superlattice that is at least 11 Å across.", "Its magnetic state has less symmetry than its space group, as has any distortion that comes with it, which can split modes, and where it makes two kinds of one named point, the softer is listed.", "The LO–TO splitting is from Born charges and ε∞ found by perturbation theory with PBEsol+U, on the crystal as relaxed in PBEsol+U, with a U of 3.5 eV on Fe, so the longitudinal modes and the highest frequency are less sure than the rest.", "The optical frequencies at Γ are without the shift of the longitudinal modes.", "The sums over the modes are given whether or not the crystal survives to each temperature, and leave out anharmonicity, thermal expansion and the spins' part.", "An instability between the calculated wavevectors could be missed, as could a weak one to a uniform strain.", "The Debye temperature is that of a Debye spectrum with the same mean frequency, and can lie far from the usual one, which rests on the sound waves.", "The dispersion's lines are in the reciprocal axes of the conventional cell, and run from Γ up to the wave that doubles the primitive cell. A point with * is interpolated, which is least sure for the lowest branches, and can make a real mode imaginary. At ζ = 0 the longitudinal modes have their shift for that direction. The moments make some equivalent directions unlike. Each line is only one of those, and its indices don't say which.", "Wavevectors q are in the reciprocal axes of the conventional cell.", "The remaining notes are on the crystal's structure and ground state.", "r²SCAN can choose the wrong magnetic order, or give one to a crystal that really has none."], "caution": "The crystal's structure or ground state is in some doubt; see the notes after the results.", "structure": {"cell": {"a": 5.611, "c": 11.005}, "sites": [["Cu", "4d", 0, 0.5, 0.25], ["Fe", "2a", 0, 0, 0], ["Ge", "2b", 0, 0, 0.5], ["Se", "8i", 0.2519, 0.2519, 0.128]], "relaxed_in": "r²SCAN", "starting_structure": "a calculated one from the Materials Project"}, "values": {"has_imaginary_modes": false, "highest_frequency_cm-1": 273, "optical_frequencies_at_gamma_cm-1": [69, 69, 74, 91, 93, 93, 156, 167, 168, 168, 179, 192, 194, 194, 213, 222, 222, 232, 246, 246, 262], "highest_longitudinal_frequency_at_gamma_cm-1": 269, "frequencies_at_zone_boundary_cm-1": {"q = (1/2, 1/2, 0)": [50, 54, 55, 57, 57, 66, 85, 86, 138, 140, 150, 155, 179, 192, 194, 196, 201, 203, 221, 222, 237, 248, 250, 259], "q = (1/2, 0, 1/2)": [52, 57, 64, 66, 80, 85, 90, 99, 117, 128, 149, 155, 178, 179, 192, 195, 204, 205, 223, 224, 229, 247, 254, 258], "q = (0, 0, 1)": [54, 54, 61, 66, 66, 76, 78, 78, 110, 113, 171, 171, 182, 189, 194, 194, 194, 202, 220, 220, 224, 251, 251, 273]}, "dispersion_cm-1": {"(ζ, 0, 0)": {"ζ = 0": [0, 0, 0, 69, 69, 74, 91, 93, 93, 156, 167, 168, 168, 179, 192, 194, 196, 213, 222, 226, 232, 247, 254, 262], "ζ = 1/4*": [33, 40, 57, 67, 71, 77, 86, 91, 98, 153, 156, 159, 177, 184, 184, 196, 200, 211, 222, 226, 230, 248, 255, 256], "ζ = 1/2*": [55, 57, 64, 64, 83, 86, 87, 98, 113, 137, 140, 160, 175, 181, 190, 199, 201, 206, 223, 225, 228, 247, 253, 257], "ζ = 3/4*": [55, 58, 61, 71, 74, 79, 83, 86, 119, 119, 154, 167, 178, 184, 193, 198, 199, 201, 221, 223, 226, 250, 254, 265], "ζ = 1": [54, 54, 61, 66, 66, 76, 78, 78, 110, 113, 171, 171, 182, 189, 194, 194, 194, 202, 220, 220, 224, 251, 251, 273]}, "(ζ, ζ, 0)": {"ζ = 0": [0, 0, 0, 69, 69, 74, 91, 93, 93, 156, 167, 168, 168, 179, 192, 194, 196, 213, 222, 226, 232, 247, 254, 262], "ζ = 1/8*": [20, 26, 45, 69, 71, 72, 89, 90, 97, 156, 158, 164, 175, 182, 187, 195, 199, 212, 222, 226, 232, 247, 255, 259], "ζ = 1/4*": [36, 51, 66, 67, 68, 81, 81, 89, 102, 149, 156, 158, 180, 182, 187, 195, 202, 209, 222, 227, 230, 248, 253, 257], "ζ = 3/8*": [46, 59, 61, 64, 65, 67, 77, 90, 121, 147, 154, 155, 178, 190, 190, 196, 203, 205, 222, 224, 235, 249, 249, 258], "ζ = 1/2": [50, 54, 55, 57, 57, 66, 85, 86, 138, 140, 150, 155, 179, 192, 194, 196, 201, 203, 221, 222, 237, 248, 250, 259]}, "(0, 0, ζ)": {"ζ = 0": [0, 0, 0, 69, 69, 74, 91, 93, 93, 156, 167, 168, 168, 179, 192, 194, 194, 213, 222, 222, 232, 246, 247, 269], "ζ = 1/4*": [18, 18, 30, 69, 69, 72, 89, 91, 91, 154, 168, 168, 170, 180, 191, 194, 194, 212, 221, 221, 231, 247, 247, 270], "ζ = 1/2*": [34, 34, 60, 67, 69, 69, 84, 86, 87, 146, 169, 169, 175, 185, 189, 194, 194, 210, 221, 221, 229, 249, 249, 271], "ζ = 3/4*": [47, 47, 63, 67, 68, 78, 81, 81, 88, 132, 170, 171, 181, 188, 191, 194, 194, 205, 220, 220, 226, 251, 251, 273], "ζ = 1": [54, 54, 61, 66, 66, 76, 78, 78, 110, 113, 171, 171, 182, 189, 194, 194, 194, 202, 220, 220, 224, 251, 251, 273]}}, "density_of_states": {"bin_width_cm-1": 20, "percent_of_modes": [0, 1, 8, 14, 11, 2, 3, 9, 5, 14, 7, 12, 11, 1]}, "mean_frequency_cm-1": 154, "mean_frequency_by_element_cm-1": {"Cu": 125, "Fe": 172, "Ge": 187, "Se": 157}, "debye_temperature_of_the_mean_frequency_K": 296, "widest_gap_cm-1": 7, "branch_groups": [{"branches": 18, "range_cm-1": [0, 213], "kinetic_energy_percent": {"Se": 53, "Cu": 33}}, {"branches": 3, "range_cm-1": [220, 239], "kinetic_energy_percent": {"Fe": 53, "Se": 43}}, {"branches": 3, "range_cm-1": [246, 273], "kinetic_energy_percent": {"Ge": 56, "Se": 40}}], "zero_point_energy_meV_per_atom": 28.7, "vibrational_free_energy_meV_per_atom": {"50 K": 28, "100 K": 23, "200 K": 2, "298 K": -31, "600 K": -174, "1000 K": -423}, "vibrational_entropy_J_per_K_mol_atoms": {"50 K": 4.8, "100 K": 13.4, "200 K": 27.1, "298 K": 36.3, "600 K": 53.2, "1000 K": 65.9}, "isochoric_heat_capacity_J_per_K_mol_atoms": {"50 K": 8.4, "100 K": 16.6, "200 K": 22.2, "298 K": 23.6, "600 K": 24.6, "1000 K": 24.8}, "isochoric_specific_heat_at_298_K_J_per_g_K": 0.331, "mean_on_site_force_constant_N_per_m": {"Cu": 70, "Fe": 113, "Ge": 178, "Se": 135}, "rms_displacement_along_one_axis_at_298_K_Å": {"Cu": 0.128, "Fe": 0.108, "Ge": 0.096, "Se": 0.101}, "rms_displacement_along_one_axis_at_0_K_Å": {"Cu": 0.053, "Fe": 0.048, "Ge": 0.042, "Se": 0.043}, "rms_displacement_by_axis_at_298_K_Å": {"Cu": {"c": 0.13, "perpendicular to c": 0.126}, "Fe": {"c": 0.115, "perpendicular to c": 0.105}, "Ge": {"c": 0.096, "perpendicular to c": 0.095}, "Se": {"c": 0.099, "perpendicular to c": 0.101}}}, "ground_state": {"method": "r²SCAN", "program": "dft", "energy_above_hull_meV_per_atom": 13, "magnetic_order": "antiferromagnetic"}, "notes_on_the_results": {"notes": ["The zone's boundary is listed only where a wave doubles the cell. The softest mode there has 54% of its kinetic energy on Cu and 46% on Se, and moves the atoms mostly perpendicular to c. Cu moves furthest.", "The forces are those of its calculated antiferromagnetic order at 0 K.", "The remaining notes are on the crystal's structure and ground state.", "Without a U, the gap in r²SCAN of a compound with moments on an open d shell can be several times too narrow."]}, "run_times": {"this_property": ["r²SCAN single point, 114 runs (spin-polarised): from 38 s (16 atoms, 144 k-points) to 3.0 min (32 atoms, 72 k-points) on 16 vCPUs, summing to 3.0 h.", "PBEsol+U single point, 4 runs (16 atoms, spin-polarised): from 15 s (24 k-points, light settings) to 21 s (30 k-points) on 4 vCPUs (AMD EPYC), summing to 69 s.", "PBEsol+U single point, 2 runs (16 atoms, spin-polarised): 25 s (120 k-points) and 26 s (160 k-points) on 16 vCPUs (AMD EPYC).", "PBEsol+U search for the lowest filling of the orbitals, 2 runs (16 atoms, spin-polarised, light settings): 15 s (15 k-points) and 27 s (12 k-points) on 4 vCPUs (AMD EPYC).", "PBEsol+U relaxation (16 atoms, 64 k-points, spin-polarised, 5 steps): 26 s on 16 vCPUs (AMD EPYC).", "PBEsol+U single point with band energies, 3 runs (16 atoms, 120 k-points, spin-polarised): from 17 s (bands at 5 k-points) to 74 s (bands at 140 k-points) on 16 vCPUs (AMD EPYC), summing to 2.0 min.", "PBEsol+U DFPT permittivity and Born charges with their ground state, 2 runs (16 atoms, spin-polarised): 53 min (120 k-points) and 3.6 h (480 k-points) on 32 vCPUs (Intel Xeon).", "phonopy, phonon spectrum and thermal properties from given force constants (8 atoms): 2 s on 4 vCPUs (Intel Xeon).", "phonopy, phonon density of states from given force constants (8 atoms): 2 s on 4 vCPUs (Intel Xeon).", "phonopy, phonon dispersion from given force constants (8 atoms): 1 s on 4 vCPUs (Intel Xeon).", "Together these used 192 vCPU-hours."]}}